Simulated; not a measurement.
{"formula": "RbLaTiO4", "space_group": "P4/nmm", "property": "relaxed structure and formation energy", "method": {"name": "r²SCAN", "program": "dft", "known_error": "On oxides and halides in our tests, it missed measured formation enthalpies by 0.07 eV per atom and volumes by 1% on average. Its competing phases and elements may have used any of our builds. Put on one zero, their energies agreed within 0.13 meV per atom in nine of ten, but about one magnetic run in fifty ended in another state."}, "notes": ["A learned potential took the relaxation's first steps, and DFT finished it. No distortion of lower symmetry was looked for, except any that an order of spins or orbitals brings, so the crystal may be unstable against one.", "The hull is built from a list of measured and predicted phases of these elements, in the same method. Most of those were relaxed by a learned potential and then loosely by DFT, which in a few left the potential's cell as it was.", "In our tests the cohesive energies of 22 transition metals missed by 0.4 eV per atom on average, and a compound carries its elements' errors in proportion.", "A label such as O1 counts that element's sites, in the structure's order.", "The formation energy is relative to bcc Rb, double hcp La, ω-Ti (lower in r²SCAN than its usual form) and O₂ molecules.", "The gap in r²SCAN is typically 20 to 30% too narrow, by our tests."], "values": {"formation_energy_eV_per_atom": -3.234, "energy_above_hull_meV_per_atom": 0, "cohesive_energy_eV_per_atom": 6.19, "band_gap_eV": 2.85, "gap_is_direct": false, "least_direct_gap_eV": 2.97, "density_g_per_cm3": 5.38, "volume_Å3_per_atom": 14.83, "magnetic_order": "none", "dimensions_of_bonding": 3, "is_polar": false, "nearest_neighbours_Å": {"Ti–O": 1.74, "La–O": 2.34, "Rb–O": 2.78}, "neighbours": {"Rb": "9 O (4 at 2.78, 1 at 3.04 and 4 at 3.22 Å)", "La": "9 O (1 at 2.34, 4 at 2.53 and 4 at 2.78 Å)", "Ti": "6 O (1 at 1.74, 4 at 1.98 and 1 at 2.50 Å) [TiO₆ octahedron, uneven bonds, angles 79 to 101°]", "O1": "5 La (1 at 2.34 and 4 at 2.78 Å) and 1 Ti at 2.50 Å", "O2": "1 Ti at 1.74 Å and 5 Rb (4 at 2.78 and 1 at 3.04 Å)", "O3": "2 Ti at 1.98 Å (157° apart), 2 La at 2.53 Å and 2 Rb at 3.22 Å"}, "shortest_distances_of_other_pairs_Å": {"La–Ti": 3.4, "Rb–Ti": 3.5, "Rb–Rb": 3.78, "La–La": 3.88, "Ti–Ti": 3.88}, "lowest_mixture_of_other_formulas": [{"formula": "La2TiO5", "space_group": "Pnma", "share_of_atoms": 0.571, "formation_energy_eV_per_atom": -3.678, "structure_is_from": "the Materials Project"}, {"formula": "Rb2TiO3", "space_group": "Cmcm", "share_of_atoms": 0.429, "formation_energy_eV_per_atom": -2.622, "structure_is_by_analogy": true}], "energy_above_that_mixture_meV_per_atom": -8}, "structure": {"origin_choice": 2, "cell": {"a": 3.877, "c": 13.817}, "sites": [["Rb", "2c", 0.25, 0.25, 0.0942], ["La", "2c", 0.25, 0.25, 0.3978], ["Ti", "2c", 0.25, 0.25, 0.748], ["O", "2c", 0.25, 0.25, 0.5673], ["O", "2c", 0.25, 0.25, 0.8739], ["O", "4f", 0.75, 0.25, 0.2801]], "relaxed_in": "r²SCAN", "before_relaxation": {"source": "a calculated one, made by putting other elements into a structure from the Materials Project or the Crystallography Open Database and relaxing it with the learned potential PET-OMat", "space_group": "P4/nmm", "origin_choice": 2, "cell": {"a": 3.915, "c": 13.878}, "sites": [["Rb", "2c", 0.25, 0.25, 0.0956], ["La", "2c", 0.25, 0.25, 0.3986], ["Ti", "2c", 0.25, 0.25, 0.7456], ["O", "2c", 0.25, 0.25, 0.5661], ["O", "2c", 0.25, 0.25, 0.8725], ["O", "4f", 0.75, 0.25, 0.2822]]}}, "notes_on_the_results": {"notes": ["Through its 9 O, La shares faces with 4 La and 4 Ti, edges with 4 La, and corners with 4 La and 1 Ti. Through its 6 O, Ti shares faces with 4 La, and corners with 1 La and 4 Ti (Ti–O–Ti 157°). That count leaves out Rb.", "Another structure of this formula, one built by analogy with a form of KLaTiO₄, in space group Pbcm, is level with the crystal, and has nearly the same volume.", "The relaxed crystal is itself among the listed phases, one from our own calculations.", "No moments survive from a start with parallel spins.", "The band gap is indirect, from a point near k = (0.23, 0, 0) to Γ. The least direct gap lies at Γ. Here k is in the reciprocal axes of the conventional cell."]}, "run_times": {"relaxation_and_ground_state": ["r²SCAN single point, 2 runs (14 atoms): 8 s (50 k-points, spin-polarised) and 11 s (196 k-points) on 4 vCPUs.", "r²SCAN relaxation (14 atoms, 50 k-points, 7 steps): 30 s on 4 vCPUs (Intel Xeon Platinum 8124M).", "r²SCAN single point with band energies, 2 runs (14 atoms, 50 k-points): 6 s (bands at 10 k-points) and 15 s (bands at 41 k-points) on 4 vCPUs.", "Together these used 4.7 vCPU-minutes."]}}